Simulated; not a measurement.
{"formula": "Sr2Pt7AlP3", "space_group": "I-4m2", "property": "electric field gradients and quadrupole couplings", "method": {"name": "r²SCAN", "program": "dft", "known_error": "In our tests on 74 crystals, 83 quadrupole couplings of various elements lay typically 10% from the measured ones, and within 25% four times in five, though small ones can be far off."}, "notes": ["The gradients are for atoms at rest. Vzz is the tensor's principal value of largest size. A coupling is the size of eQVzz/h, for the isotope's tabulated quadrupole moment Q (Stone, IAEA, INDC(NDS)-0833, 2021). A site's number counts its element's sites in the structure's order.", "Spin–orbit coupling is left out, which can move the gradients at and beside Pt. In our tests it moved some heavy elements' by next to nothing, and Bi's in Bi₂Se₃ by over half."], "caution": "Some of these results are doubtful; see the notes after them.", "structure": {"cell": {"a": 4.082, "c": 27.087}, "sites": [["Sr", "4e", 0, 0, 0.3351], ["Pt", "2a", 0, 0, 0], ["Pt", "4e", 0, 0, 0.2062], ["Pt", "4f", 0, 0.5, 0.0687], ["Pt", "4f", 0, 0.5, 0.5707], ["Al", "2b", 0, 0, 0.5], ["P", "2c", 0, 0.5, 0.25], ["P", "4e", 0, 0, 0.1192]], "relaxed_in": "r²SCAN", "starting_structure": "a calculated one, made by putting other elements into a structure from the Materials Project or the Crystallography Open Database and relaxing it with the learned potential PET-OMat"}, "values": {"sites": {"Sr": {"Vzz_1e21_V_per_m2": -1.73, "asymmetry": 0.97, "isotope": "87Sr", "quadrupole_coupling_size_MHz": 12.8, "highest_NQR_line_MHz": 1.96}, "Pt1": {"Vzz_1e21_V_per_m2": null}, "Pt2": {"Vzz_1e21_V_per_m2": null}, "Pt3": {"Vzz_1e21_V_per_m2": null}, "Pt4": {"Vzz_1e21_V_per_m2": null}, "Al": {"Vzz_1e21_V_per_m2": -0.25, "asymmetry": 0.0, "Vzz_axis": "along c", "isotope": "27Al", "quadrupole_coupling_size_MHz": 0.9, "highest_NQR_line_MHz": 0.27}, "P1": {"Vzz_1e21_V_per_m2": 1.38, "asymmetry": 0.0}, "P2": {"Vzz_1e21_V_per_m2": -0.39, "asymmetry": 0.13}}}, "ground_state": {"method": "r²SCAN", "program": "dft", "energy_above_hull_meV_per_atom": 7, "magnetic_order": "none"}, "notes_on_the_results": {"notes": ["In 10²¹ V/m², Vzz comes out as −8.49 (asymmetry 0.00) at Pt1, +45.6 (asymmetry 0.48) at Pt2, +5.05 (asymmetry 0.84) at Pt3 and −5.61 (asymmetry 0.60) at Pt4. That isn't given as a value, since it's what is left of large parts that cancel, on which our codes have disagreed.", "By Löwdin's projections, Al's p orbital along the axis of Vzz holds 0.76 electrons, and the two across it 0.74 each on average. These counts move charge from anions to cations, so they compare only between sites with like neighbours, and to about 0.03 electron. In our tests an imbalance of under 0.2 electron followed the gradient poorly.", "At Sr, P1 and P2, a coarser mesh of k-points may change the gradient by up to a quarter, or by 0.04 × 10²¹ V/m² where it is small.", "Where the asymmetry is near 1, Vzz's sign and axis say little."]}, "run_times": {"this_property": ["r²SCAN single point with electric field gradients (13 atoms, 1,024 k-points): 21 s on 16 vCPUs (AMD EPYC).", "r²SCAN single point with electric field gradients (13 atoms, 400 k-points): 35 s on 4 vCPUs (AMD EPYC).", "r²SCAN single point (13 atoms, 400 k-points): 53 s on 4 vCPUs (AMD EPYC).", "Together these used 11 vCPU-minutes."]}}